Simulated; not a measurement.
{"formula": "LaPt2", "space_group": "Fd-3m", "property": "surface energy and work function", "of": {"face": "(1 1 0)", "termination": "half a plane of LaPt, with Pt at 1.38 Å beneath it as cut"}, "method": {"name": "r²SCAN on a slab", "program": "dft", "known_error": "In our r²SCAN tests, work functions were 0.2 eV too low on average and up to 0.7 (37 faces of 16 crystals), and five elements' mean surface energies within 21% of measurement; compounds' are untested."}, "notes": ["The surface stress is rough: in our test on one face of a metal, it went from 0.8 to 1.9 N/m with the mesh and the thickness.", "The cut leaves half of one plane on each side, and a face that ends in a whole plane can have very different values.", "The cut breaks 37.0 La–Pt (3.24 Å), 18.5 Pt–Pt (2.77 Å) and 9.2 La–La (3.39 Å) bonds per nm², for the two new faces together.", "The slab is bare and stoichiometric. A learned potential (PET-OMat) chose its cut and starting positions, from which r²SCAN relaxed it, with its middle held. A reconstruction may have been missed, and no other thickness was tried.", "The values leave out spin–orbit coupling."], "caution": "Some of these results are doubtful; see the notes after them.", "structure": {"origin_choice": 2, "cell": {"a": 7.823}, "sites": [["La", "8a", 0.125, 0.125, 0.125], ["Pt", "16d", 0.5, 0.5, 0.5]], "relaxed_in": "r²SCAN", "starting_structure": "a measured one from the Crystallography Open Database", "slab": {"atoms": 30, "thickness_A": 13.8, "surface_cell": {"a": 5.53, "b": 7.82, "gamma": 90.0}}}, "values": {"surface_energy_J_per_m2": 1.38, "work_function_eV": 2.93, "tensile_surface_stress_averaged_over_directions_N_per_m": 1.8, "outer_atoms_move_out_from_slab_middle_A": {"La": -0.21, "Pt": -0.35}}, "ground_state": {"method": "r²SCAN", "program": "dft", "energy_above_hull_meV_per_atom": 10, "magnetic_order": "none"}, "notes_on_the_results": {"notes": ["Relaxing moves La atoms by up to 1.2 Å, so the values are of a face that has rearranged, and may no longer end as it was cut.", "Another cut of this face gives 1.43 J/m², as the mean of its two sides.", "Another cut of this face gives 1.34 J/m²."]}, "run_times": {"this_property": ["The learned potential PET-OMat, first guess at the structure, which DFT may not use (6 atoms): 14 s on 4 vCPUs (AMD EPYC).", "The learned potential PET-OMat, screening and relaxations of candidate slabs, 3 runs (at most 112 atoms): from 40 s (1 face) to 3.9 min (7 faces) on 16 vCPUs, summing to 5.8 min.", "r²SCAN relaxation in a fixed cell, 7 runs (cell with vacuum): from 20 s (18 atoms, 49 k-points, 5 steps) to 2.4 min (36 atoms, 28 k-points, 7 steps) on 16 vCPUs, summing to 11 min.", "r²SCAN single point, 9 runs: from 20 s (12 atoms, 833 k-points) to 1.8 min (36 atoms, 60 k-points, cell with vacuum) on 16 vCPUs (AMD EPYC), summing to 8.3 min.", "r²SCAN single point, 2 runs (6 atoms): 54 s (1,500 k-points) and 96 s (1,680 k-points) on 4 vCPUs (AMD EPYC).", "Together these used 6.8 vCPU-hours.", "These runs were for 7 cuts of its faces together."]}}